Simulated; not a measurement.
{"formula": "Mg2P2O7", "space_group": "C2/m", "property": "point defect", "of": {"defect": "Mg vacancy"}, "method": {"name": "r²SCAN supercell at one k-point, searched from several starting structures in PBEsol, corrected for its size, and set against HSE06's band edges", "program": "VASP 6.6.1, with our DFT code for the band edges and the permittivity, and pydefect 0.10.1 for the correction", "known_error": "This sort of defect wasn't checked systematically, but donors' levels deeper than 0.1 eV were 0.4 eV from measured ones on average, and anion vacancies' 0.6 eV; formation energies were 0.5 eV off for Schottky and Frenkel pairs, nearly all in halides, and a like calculation of neutral oxygen vacancies was 0.8 eV off."}, "notes": ["Charges from +4 to −2 were calculated, in a supercell of 88 atoms whose images lie 9.8 Å apart. There, at one mean-value k-point, away from Γ, VASP relaxed 48 defect structures with PBEsol, and then, with r²SCAN, the best at each charge that the defect held. A relaxation stops, often at its first step in the second functional, once it is predicted to gain under 4 meV more in the first or 8 meV in the second, and that gain is counted. One that runs out of steps may have up to 50 meV left. The size correction (after Kumagai and Oba) uses a static permittivity of 6.1 to 11.6 by axis.", "Only the nearest neighbours are listed, so longer bonds may be left out.", "The remaining notes are on the crystal's structure and ground state.", "The gap in r²SCAN is typically 20 to 30% too narrow, by our tests."], "caution": "Some of these results are doubtful; see the notes after them.", "values": {"stable_charges": null, "transition_levels": null, "formation_energy_with_fermi_level_at_valence_band_top_eV": null, "formation_energy_with_fermi_level_in_mid_gap_eV": null}, "structure": {"cell": {"a": 6.462, "b": 8.288, "c": 4.507, "beta": 103.66}, "sites": [["Mg", "4g", 0, 0.3121, 0], ["P", "4i", 0.2198, 0, 0.4065], ["O", "2c", 0, 0, 0.5], ["O", "4i", 0.3811, 0, 0.7131], ["O", "8j", 0.2264, 0.1524, 0.2203]], "relaxed_in": "r²SCAN", "starting_structure": "a calculated one from the Materials Project"}, "ground_state": {"method": "r²SCAN", "program": "our DFT code", "energy_above_hull_meV_per_atom": 0, "magnetic_order": "none"}, "notes_on_the_results": {"notes": ["The band edges are HSE06's, by our DFT code, 7.5 eV apart. Aligned by the mean electrostatic potential, HSE06's valence-band top lies 0.88 eV below r²SCAN's, and its conduction-band bottom 0.31 eV above r²SCAN's, whose gap is 6.31 eV with the supercell's settings. Unless it is said below, a deep level stays put while those edges move, so its depth changes by that edge's shift.", "The defect's levels aren't settled, since at a charge of +4, +3 and 0 the whole cell rearranged. Started from the same rearrangement, the perfect supercell gains nothing that matters in PBEsol, so the rearrangement is the defect's own, and reaches too far for this cell.", "The study goes on without counting those runs of the defect, so none of the numbers below is settled. As the Fermi level rises through the gap, the defect's charge goes from +2 to +1, then −1, then −2. (+2/+1) lies 0.40 eV above the valence-band top and 7.09 eV below the conduction-band bottom. (+1/−1) isn't settled: at a charge of 0, a state that holds its hole may be missing. The charge of +1 may not be stable at all, since the state at a charge of 0 may lie lower. (−1/−2) lies 2.51 eV above the valence-band top and 4.98 eV below the conduction-band bottom: its hole traps itself on a single O (one with 1 Mg and 1 P neighbours). That comes from the closed shell's own orbital, counted from the band edge, which avoids the self-interaction that spreads such a carrier. This level moves with that edge, so HSE06's shift is no part of its depth.", "At a charge of −2, its 6 nearest O (at first 2.05 to 2.24 Å away) move by 0.1 to 0.6 Å outwards. At a charge of +1, with one unpaired electron and 75% of the atoms' spin on one O, one O atom nearby moves 1.6 Å towards the site, and then has 1 O at 1.37 Å, while one other O atom moves 0.8 Å. At a charge of +2, one O atom nearby moves 1.7 Å towards the site, and then has 2 O at 1.48 Å. At a charge of −1 the defect has the trapped hole. 78% of its orbital is on one O, with 15% on another O nearby. The first O's bond to P, of 1.49 Å, lengthens by 0.08 Å, and its bond to Mg, of 2.05 Å, lengthens by 0.33 Å. The O moves 0.20 Å relative to those neighbours.", "Formation energy, not settled: 0.13 eV with the Fermi level in mid-gap (3.38 eV at the valence-band top and −7.36 eV at the conduction-band bottom), under the conditions of growth that favour the defect most, with a chemical potential, counted from the element at 0 K, of −6.02 eV for Mg, in equilibrium with O₂ gas at 1000 K and 1 bar and solid MgP₂O₆ from the Materials Project. Under the conditions that favour it least, it costs 2.77 eV more. Where the energy is below zero, the defect would form until it had moved the Fermi level.", "At a charge of −1 the defect can capture an electron from the conduction-band bottom, which frees 4.98 eV. Its luminescence isn't settled, since its levels aren't, so these numbers are only for information. The atoms then move, by 2.3 amu^½ Å in mass-weighted distance, and give 1.64 eV to phonons, so the emission peaks at 3.34 eV. Of that relaxation, 0.44 eV is the correction for the cell's size, mostly for the ions' polarisation beyond it. The motion and its forces are only those within the cell. By the forces that set off that motion, the phonons' mean energy is 91 meV, and so the Huang–Rhys factor is 18. That makes the band 0.91 eV wide at half its height in the cold, and 0.93 eV at 300 K. The two states' parabolas cross 1.7 eV up, which is the classical barrier to capture without light. Any error in HSE06's gap passes into these energies.", "At a charge of +4, +3, +2 and 0 at least one starting structure didn't settle, or rearranged the whole cell, and is left out. At a charge of 0 or above, the vacancy's holes can bond the anions around it in many ways. So further starting structures brought those anions together, or moved one towards the empty site. The most promising new structures, if any, were also relaxed in r²SCAN, and count where it finds them clearly lower. A still lower one isn't ruled out.", "These further numbers aren't settled. States at a charge of +4, +3 and 0 aren't counted, since the whole cell rearranged. If they are counted, then by r²SCAN's own states, at +4, +3, +2, +1, 0, −1 and −2, without the trapped one, (+3/+1) lies 0.89 eV above the valence-band top, (+1/−2) lies 1.28 eV above the valence-band top, the metastable (0/−1) lies 1.71 eV above the valence-band top, the uncounted state at a charge of +4 misses being stable by 0.31 eV and the uncounted state at a charge of 0 misses being stable by 0.03 eV. A carrier in a wide orbital is counted from its band edge there, and moves with it from r²SCAN to HSE06. The energy of so spread a hole depends on the cell. At its one k-point, the perfect crystal's highest filled level lies 0.11 eV below the valence-band top.", "Another form of this crystal is 4 meV per atom lower, so this one may be unstable to a distortion that this supercell can't hold."]}, "run_times": {"this_property": ["Our DFT code, r²SCAN single point (11 atoms, 80 k-points): 5 s on 4 vCPUs (AMD EPYC).", "Our DFT code, HSE06 single point with band energies (11 atoms, 48 k-points, bands at 2 k-points): 16 s on 16 vCPUs (AMD EPYC).", "Our DFT code, r²SCAN single point with band energies (11 atoms, 192 k-points, bands at 4 k-points): 6 s on 4 vCPUs (AMD EPYC).", "Our DFT code, r²SCAN DFPT Γ-point phonons, permittivity and Born charges with their ground state (11 atoms, 80 k-points, further k-points of its own for the field's response): 13 s on 16 vCPUs (AMD EPYC).", "pydefect, finite-size charge corrections, 55 runs: 2 to 4 s each on 4 vCPUs, summing to 2.5 min.", "Its runs, timed or not, include those on the perfect crystal, and any on an element, but not those behind its hull of competing phases."]}}